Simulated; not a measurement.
{"formula": "V6RhAu", "space_group": "Pm-3", "property": "plasma frequency and Fermi velocity", "method": {"name": "r²SCAN", "program": "The DFT code and BoltzTraP2 26.3.1", "known_error": "In our tests on 28 metals, its plasma frequencies missed the measured ones by 13% in the median and were mostly too high, most of all in the magnets Fe and FeSn, at 1.7 and 2.6 times the measured."}, "notes": ["BoltzTraP2 interpolated the bands from 1373 irreducible k-points. The sums over the Fermi surface are at 300 K, without spin–orbit coupling, averaged over magnetic domains. The plasma frequency is Drude's, unscreened. All electrons are taken to have one mean free path λ, which isn't calculated. Correlations that make electrons heavier are left out.", "These are the figures of the magnetic order that is given, and can change much with that order.", "The remaining notes are on the crystal's structure and ground state.", "r²SCAN can give a metal moments that are too large, or that the real one lacks, and can choose the wrong order."], "values": {"plasma_frequency_eV": 2.48, "rms_fermi_velocity_1e5_m_per_s": 1.73, "resistivity_times_mean_free_path_1e-16_ohm_m2": 15.4}, "structure": {"cell": {"a": 4.805}, "sites": [["V", "6f", 0.2443, 0, 0.5], ["Rh", "1a", 0, 0, 0], ["Au", "1b", 0.5, 0.5, 0.5]], "relaxed_in": "r²SCAN", "starting_structure": "a calculated one, made by putting other elements into a structure from the Materials Project or the Crystallography Open Database and relaxing it with the learned potential PET-OMat"}, "ground_state": {"method": "r²SCAN", "program": "dft", "energy_above_hull_meV_per_atom": 24, "magnetic_order": "antiferromagnetic"}, "notes_on_the_results": {"notes": ["On their own k-mesh, these sums have 1.10 states per eV and atom at the Fermi level."]}, "run_times": {"this_property": ["r²SCAN single point with band energies, 6 runs (8 atoms, 768 k-points, spin-polarised): from 42 s (bands at 185 k-points) to 63 s (bands at 687 k-points) on 16 vCPUs (AMD EPYC), summing to 5.1 min.", "BoltzTraP2, band interpolation and Boltzmann transport, 3 runs (8 atoms, 14 bands): from 5 s (185 irreducible k-points) to 12 s (1,373 irreducible k-points) on 4 vCPUs (AMD EPYC), summing to 25 s.", "Together these used 84 vCPU-minutes."]}}